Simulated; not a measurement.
{"material": "P6₃/mmc Ti₂AlC(0001) on P6/mmm LaGa₂(10-11)", "family": "joints between two conductors", "design": {"substrate": "LaGa2", "film": "Ti2AlC", "fit": 1}, "method": "One abrupt interface between two stoichiometric slabs in vacuum, at 0 K, with the film strained to the substrate. Indices are on the axes of each space group's standard setting. Each crystal was relaxed beforehand in r²SCAN+rVV10 in VASP. The learned potential PET-MAD ranked its faces and endings, and with D3 chose the arrangement, and but for magnetic metals and some other magnets set the film's thinning and inner displacements and each slab's far face, which DFT holds as they are. r²SCAN+rVV10 in our DFT code (PAW, 480 eV, dipole correction) relaxed up to 6 Å on each side of the interface, and the same atoms of each slab alone, for up to three pairs of endings. The values are those of the pair with the highest work of separation less the cost of its two cuts, which is the potential's less what the bare slabs gain in DFT.", "check_against_measurements": {"summary": "The works were compared with published values for 30 pairs. The 6 pairs of solid elements, whose values rest on estimated surface energies, were 0.27 J/m² off (root mean square), but the 24 of a metal on a carbide, nitride or boride, mostly measured as liquid drops and then raised by 28% (the median by which the solid metals' calculated surface energies exceed their liquids' measured surface tensions), were 1.3 J/m² too high on average, and their differences hardly beat predicting none (1.15 against 1.26 J/m²). The work functions of 41 faces, nearly all of elements, were 0.31 eV off, and 0.11 eV too low on average. Works between other compounds, and the distance, are unchecked. About a fifth of the library was added after this comparison: most of its magnets, ordered alloys and semimetals, every crystal of over 24 atoms, and those with Pr, Nd or a noble gas.", "properties": {"work of separation": {"bar": "missed, with an error in a change of 1.18 J/m², against a bar of 0.45 and 1.44 for predicting no change", "least_change_taken_as_resolved": "1.45 J/m²"}, "contact potential": {"bar": "missed, with an error in a change of 0.41 eV, against a bar of 0.30 and 0.82 for predicting no change", "least_change_taken_as_resolved": "0.45 eV"}}}, "warnings": ["Nothing tests how far the two crystals would react in time, or whether this interface could be grown. Other faces, endings or oxygen contents can give very different values."], "substrate": {"formula": "LaGa2", "space_group": "P6/mmm", "lattice_lengths_A": [4.283, 4.283, 4.457], "face": "(10-11)", "cells_in_the_ending": 1, "outer_planes_before_relaxing": "Ga, La at 0.5 Å, Ga at 1.0 Å, Ga at 2.9 Å", "on_the_relaxed_bare_face": "each element's outermost atom lies at a depth of 0.0 Å for Ga and 0.3 Å for La", "bare_work_function_eV": 3.71}, "film": {"formula": "Ti2AlC", "space_group": "P6_3/mmc", "lattice_lengths_A": [3.052, 3.052, 13.682], "face": "(0001)", "cells_in_the_ending": 1, "outer_planes_before_relaxing": "Ti, C at 1.1 Å, Ti at 2.3 Å", "on_the_relaxed_bare_face": "each element's outermost atom lies at a depth of 0.0 Å for Ti, 1.1 Å for C and 4.5 Å for Al", "note": "The lattice lengths are the unstrained crystal's, and the bare levels the strained film's.", "bare_work_function_eV": 4.8}, "fit": "12 cells of Ti₂AlC(0001) on 4 of LaGa₂(10-11), with [11-20] along [2-1-1-3], in 99.3 Å² and 156 atoms; the film is strained by +2.1% and +0.5% in the plane and −0.6% along its normal", "values": {"work_of_separation_J_per_m2": 2.89, "shortest_distance_across_A": 2.59, "contact_potential_eV": 1.09}, "standard_errors": {}, "definitions": {"work_of_separation_J_per_m2": "The energy to part the interface into two relaxed slabs, with the film still strained.", "shortest_distance_across_A": "The shortest distance between an atom of the substrate and one of the film.", "contact_potential_eV": "The film's work function less the substrate's, on the bare faces that join."}, "search": ["the learned potential PET-MAD, with D3's dispersion, relaxed 32 placings of 2 pairs of endings, and has a work of separation of 3.25 J/m² for this one", "LaGa₂ ends, before relaxing and in one cell of its face, in Ga, La at 0.5 Å, Ga at 1.0 Å, Ga at 2.9 Å", "Ti₂AlC ends, before relaxing and in one cell of its face, in Ti, C at 1.1 Å, Ti at 2.3 Å"], "other_endings": ["in the same DFT with Ti₂AlC ending in Al, Ti at 2.3 Å, which ranks 0.97 J/m² behind: contact potential +0.60 eV and work of separation 1.90 J/m², with a bare work function of 4.31 eV for Ti₂AlC and Al–Ga nearest across (its joined cell's furthest atom, of Al, moved 0.46 Å)"], "bonding": "shortest distance across 2.59 Å (Ti–Ga, the film's atom first); contacts within 1.17 times their covalent radii and 0.7 Å of both atoms' shortest: Ti–Ga 21.1 per nm² at 2.59–3.25 Å, Ti–La 6.0 per nm² at 2.84–3.48 Å", "structure": {"cell_A": [[2.142, 5.798, 0.0], [-14.991, 5.798, 0.0], [0.0, 0.0, 38.4]], "symbols": "Ga La Ga Ga La Ga Ga La Ga Ga La Ga Ga La Ga Ga La Ga Ga La Ga Ga La Ga Ga La Ga Ga La Ga Ga La Ga Ga La Ga Ga La Ga Ga La Ga Ga La Ga Ga La Ga Ga La Ga Ga La Ga Ga La Ga Ga La Ga Al Ti C Ti Al Ti C Ti Al Ti C Ti Al Ti C Ti Al Ti C Ti Al Ti C Ti Al Ti C Ti Al Ti C Ti Al Ti C Ti Al Ti C Ti Al Ti C Ti Al Ti C Ti Al Ti C Ti Al Ti C Ti Al Ti C Ti Al Ti C Ti Al Ti C Ti Al Ti C Ti Al Ti C Ti Al Ti C Ti Al Ti C Ti Al Ti C Ti Al Ti C Ti Al Ti C Ti", "substrate_atoms": 60, "positions_from_the_learned_potential_A": [[-8.57, 9.91, 6.51], [-10.71, 7.7, 6.75], [-12.86, 5.2, 7.16], [-8.57, 6.96, 9.02], [-10.7, 4.47, 9.67], [-10.71, 7.77, 10.0], [-10.71, 9.35, 11.92], [-8.57, 6.85, 12.39], [-10.71, 4.35, 12.87], [-10.67, 5.87, 14.81], [-10.71, 9.22, 15.22], [-8.57, 6.94, 15.7], [-8.51, 8.06, 18.28], [-10.74, 5.73, 17.9], [-10.83, 9.3, 18.46], [-6.43, 4.11, 6.51], [-6.43, 7.7, 6.75], [-8.57, 5.2, 7.16], [-4.29, 6.96, 9.02], [-6.42, 4.47, 9.67], [-6.43, 7.77, 10.0], [-8.57, 3.56, 11.92], [-4.28, 6.85, 12.39], [-6.42, 4.35, 12.87], [-6.43, 5.96, 14.74], [-8.55, 3.45, 15.2], [-4.26, 6.9, 15.64], [-4.2, 7.96, 18.09], [-6.37, 5.84, 17.76], [-8.4, 3.77, 18.32], [-12.86, 9.91, 6.51], [-0.0, 1.9, 6.75], [-0.01, 5.2, 7.16], [-12.85, 6.96, 9.02], [-12.84, 10.27, 9.67], [-0.01, 1.97, 10.0], [-0.0, 3.56, 11.92], [-12.85, 6.85, 12.39], [-12.85, 10.15, 12.87], [-0.03, 0.11, 14.76], [0.0, 3.39, 15.21], [-12.84, 6.83, 15.5], [-12.83, 8.04, 17.63], [2.09, 5.7, 17.82], [0.06, 3.18, 18.49], [-2.15, 4.11, 6.51], [-4.29, 1.9, 6.75], [-4.29, 5.2, 7.16], [-2.15, 1.16, 9.02], [-2.14, 4.47, 9.67], [-4.29, 1.97, 10.0], [-4.28, 3.56, 11.92], [-2.14, 1.05, 12.39], [-2.14, 4.35, 12.87], [-2.14, 5.88, 14.78], [-4.27, 3.4, 15.23], [-2.18, 1.1, 15.68], [-2.26, 2.18, 18.2], [-2.07, 5.58, 17.81], [-4.35, 3.63, 18.43], [-11.6, 8.9, 31.89], [-11.89, 10.66, 29.67], [-13.26, 9.53, 28.52], [-11.6, 8.89, 27.38], [-11.89, 10.66, 25.15], [-11.61, 8.86, 22.92], [-13.24, 9.54, 21.75], [-11.85, 10.65, 20.68], [-9.64, 6.48, 31.89], [-9.93, 8.25, 29.67], [-11.3, 7.12, 28.52], [-9.63, 6.47, 27.38], [-9.93, 8.24, 25.15], [-9.65, 6.44, 22.93], [-11.32, 7.1, 21.75], [-9.92, 8.2, 20.69], [-12.67, 6.0, 31.89], [-12.96, 7.76, 29.67], [-14.33, 6.64, 28.52], [-12.67, 5.99, 27.38], [-12.97, 7.76, 25.15], [-12.68, 6.0, 22.91], [-14.32, 6.66, 21.73], [-12.96, 7.79, 20.54], [-8.57, 9.38, 31.89], [-11.0, 5.35, 29.67], [-10.23, 10.02, 28.52], [-8.56, 9.37, 27.38], [-11.0, 5.34, 25.15], [-8.56, 9.34, 22.95], [-10.23, 9.99, 21.83], [-11.03, 5.3, 20.73], [-6.6, 6.96, 31.89], [-6.9, 8.73, 29.67], [-8.27, 7.6, 28.52], [-6.6, 6.96, 27.38], [-6.9, 8.72, 25.15], [-6.59, 6.92, 22.88], [-8.28, 7.56, 21.8], [-6.94, 8.68, 20.67], [-4.64, 4.55, 31.89], [-4.93, 6.31, 29.67], [-6.3, 5.19, 28.52], [-4.64, 4.54, 27.38], [-4.93, 6.31, 25.15], [-4.65, 4.55, 22.89], [-6.31, 5.18, 21.7], [-4.89, 6.3, 20.6], [-7.67, 4.06, 31.89], [-7.97, 5.83, 29.67], [-9.34, 4.7, 28.52], [-7.67, 4.06, 27.38], [-7.97, 5.83, 25.15], [-7.66, 4.04, 22.89], [-9.35, 4.66, 21.78], [-8.03, 5.8, 20.61], [-3.57, 7.45, 31.89], [-6.0, 3.41, 29.67], [-5.23, 8.08, 28.52], [-3.57, 7.44, 27.38], [-6.01, 3.41, 25.15], [-3.57, 7.45, 22.89], [-5.24, 8.06, 21.74], [-6.03, 3.41, 20.61], [-1.61, 5.03, 31.89], [-1.9, 6.8, 29.67], [-3.27, 5.67, 28.52], [-1.6, 5.02, 27.38], [-1.9, 6.79, 25.15], [-1.61, 5.06, 22.91], [-3.25, 5.69, 21.73], [-1.86, 6.88, 20.63], [0.36, 2.61, 31.89], [0.06, 4.38, 29.67], [-1.31, 3.25, 28.52], [0.36, 2.61, 27.38], [0.06, 4.38, 25.15], [0.38, 2.61, 22.91], [-1.28, 3.28, 21.8], [0.08, 4.44, 20.71], [-2.68, 2.13, 31.89], [-2.97, 3.9, 29.67], [-4.34, 2.77, 28.52], [-2.67, 2.12, 27.38], [-2.97, 3.89, 25.15], [-2.67, 2.15, 22.93], [-4.34, 2.8, 21.77], [-2.94, 3.91, 20.67], [1.43, 5.51, 31.89], [-1.01, 1.48, 29.67], [-0.24, 6.15, 28.52], [1.43, 5.51, 27.38], [-1.01, 1.48, 25.15], [1.45, 5.53, 22.9], [-0.23, 6.21, 21.78], [-1.0, 1.53, 20.64]], "relaxed_positions_A": [[-8.57, 9.91, 6.51], [-10.71, 7.7, 6.75], [-12.86, 5.2, 7.16], [-8.57, 6.96, 9.02], [-10.7, 4.47, 9.67], [-10.71, 7.77, 10.0], [-10.71, 9.35, 11.92], [-8.57, 6.85, 12.39], [-10.71, 4.35, 12.87], [-10.66, 5.88, 14.79], [-10.71, 9.16, 15.28], [-8.56, 6.8, 15.8], [-8.51, 7.99, 18.35], [-10.76, 5.62, 17.97], [-10.87, 9.19, 18.52], [-6.43, 4.11, 6.51], [-6.43, 7.7, 6.75], [-8.57, 5.2, 7.16], [-4.29, 6.96, 9.02], [-6.42, 4.47, 9.67], [-6.43, 7.77, 10.0], [-8.57, 3.56, 11.92], [-4.28, 6.85, 12.39], [-6.42, 4.35, 12.87], [-6.43, 5.97, 14.71], [-8.57, 3.39, 15.25], [-4.24, 6.78, 15.69], [-4.17, 7.92, 18.1], [-6.32, 5.74, 17.81], [-8.34, 3.67, 18.38], [-12.86, 9.91, 6.51], [-0.0, 1.9, 6.75], [-0.01, 5.2, 7.16], [-12.85, 6.96, 9.02], [-12.84, 10.27, 9.67], [-0.01, 1.97, 10.0], [0.0, 3.56, 11.92], [-12.85, 6.85, 12.39], [-12.85, 10.15, 12.87], [-0.02, 0.11, 14.74], [0.01, 3.38, 15.26], [-12.83, 6.69, 15.58], [-12.85, 8.05, 17.57], [2.09, 5.6, 17.87], [0.08, 3.09, 18.58], [-2.15, 4.11, 6.51], [-4.29, 1.9, 6.75], [-4.29, 5.2, 7.16], [-2.15, 1.16, 9.02], [-2.14, 4.47, 9.67], [-4.29, 1.97, 10.0], [-4.28, 3.56, 11.92], [-2.14, 1.05, 12.39], [-2.14, 4.35, 12.87], [-2.12, 5.94, 14.71], [-4.28, 3.35, 15.28], [-2.14, 1.01, 15.72], [-2.24, 2.1, 18.23], [-2.05, 5.45, 17.76], [-4.32, 3.5, 18.49], [-11.63, 8.94, 31.97], [-11.92, 10.71, 29.75], [-13.29, 9.58, 28.6], [-11.63, 8.94, 27.46], [-11.93, 10.71, 25.23], [-11.64, 8.92, 22.98], [-13.28, 9.6, 21.82], [-11.87, 10.69, 20.74], [-9.67, 6.53, 31.97], [-9.96, 8.29, 29.75], [-11.33, 7.17, 28.6], [-9.66, 6.52, 27.46], [-9.96, 8.29, 25.23], [-9.67, 6.49, 22.99], [-11.34, 7.16, 21.82], [-9.94, 8.25, 20.75], [-12.7, 6.04, 31.97], [-13.0, 7.81, 29.75], [-14.36, 6.68, 28.6], [-12.7, 6.04, 27.46], [-13.0, 7.81, 25.23], [-12.71, 6.07, 22.97], [-14.35, 6.71, 21.79], [-12.99, 7.86, 20.59], [-8.6, 9.43, 31.97], [-11.03, 5.39, 29.75], [-10.26, 10.07, 28.6], [-8.59, 9.42, 27.46], [-11.03, 5.39, 25.23], [-8.59, 9.4, 23.0], [-10.26, 10.05, 21.88], [-11.07, 5.37, 20.78], [-6.63, 7.01, 31.97], [-6.93, 8.78, 29.75], [-8.3, 7.65, 28.6], [-6.63, 7.0, 27.46], [-6.93, 8.77, 25.23], [-6.62, 6.97, 22.96], [-8.3, 7.61, 21.87], [-6.97, 8.72, 20.73], [-4.67, 4.59, 31.97], [-4.96, 6.36, 29.75], [-6.33, 5.23, 28.6], [-4.67, 4.59, 27.46], [-4.97, 6.36, 25.23], [-4.67, 4.61, 22.94], [-6.34, 5.23, 21.77], [-4.94, 6.37, 20.66], [-7.7, 4.11, 31.97], [-8.0, 5.88, 29.75], [-9.37, 4.75, 28.6], [-7.7, 4.11, 27.46], [-8.0, 5.87, 25.23], [-7.69, 4.09, 22.95], [-9.38, 4.72, 21.83], [-8.05, 5.86, 20.68], [-3.6, 7.49, 31.97], [-6.04, 3.46, 29.75], [-5.26, 8.13, 28.6], [-3.6, 7.49, 27.46], [-6.04, 3.46, 25.23], [-3.59, 7.5, 22.94], [-5.27, 8.12, 21.8], [-6.05, 3.46, 20.66], [-1.64, 5.08, 31.97], [-1.93, 6.84, 29.75], [-3.3, 5.72, 28.6], [-1.63, 5.07, 27.46], [-1.93, 6.84, 25.23], [-1.63, 5.12, 22.97], [-3.29, 5.75, 21.78], [-1.88, 6.92, 20.66], [0.33, 2.66, 31.97], [0.03, 4.43, 29.75], [-1.34, 3.3, 28.6], [0.33, 2.66, 27.46], [0.03, 4.42, 25.23], [0.36, 2.67, 22.96], [-1.3, 3.34, 21.84], [0.05, 4.51, 20.75], [-2.71, 2.18, 31.97], [-3.0, 3.95, 29.75], [-4.37, 2.82, 28.6], [-2.7, 2.17, 27.46], [-3.0, 3.94, 25.23], [-2.7, 2.21, 22.97], [-4.36, 2.85, 21.82], [-2.97, 3.98, 20.72], [1.4, 5.56, 31.97], [-1.04, 1.53, 29.75], [-0.27, 6.2, 28.6], [1.4, 5.55, 27.46], [-1.04, 1.52, 25.23], [1.42, 5.59, 22.98], [-0.25, 6.26, 21.84], [-1.01, 1.58, 20.7]], "largest_force_eV_per_A": 0.056}, "run_times": ["structure search with the learned potential PET-MAD and D3 (156 atoms): 131 s on 16 vCPUs (AMD EPYC).", "r²SCAN+rVV10 relaxation of a slab in our DFT code, 5 runs (60 to 156 atoms): 173 to 1,296 s each on 16 vCPUs (Intel Xeon).", "r²SCAN+rVV10 single point of a slab in our DFT code, 5 runs (60 to 156 atoms): 110 to 372 s each on 16 vCPUs (Intel Xeon)."]}